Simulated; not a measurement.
{"formula": "LuTa3O9", "space_group": "P2_1/m", "property": "surface energy and band edges", "of": {"face": "(0 0 1)", "termination": "2 O, with Lu at 0.27 Å beneath it as cut"}, "method": {"name": "r²SCAN on a slab, with HSE06 for the band edges that are marked so", "program": "dft", "known_error": "In our tests on ten faces, ionisation energies were on average 0.4 eV off in HSE06 and 0.8 in r²SCAN, and up to 1.1 and 1.7 too low (MgO), and seven faces' affinities 0.3 and 0.4 eV off on average, and up to 0.9 and 1.2; the surface energy is untested."}, "notes": ["The band edges are the crystal's own, and leave out the face's states in the gap.", "The cut breaks 15.6 Lu–O (2.30 Å) and 10.4 Ta–O (2.19 Å) bonds per nm², for the two new faces together.", "The slab is bare and stoichiometric. A learned potential (PET-OMat) chose its cut and starting positions, from which r²SCAN relaxed it, with its middle held. A reconstruction may have been missed.", "The values leave out spin–orbit coupling.", "The remaining notes are on the crystal's structure and ground state.", "In a wide-gap oxide of Ti, V, Nb, Ta, Mo or W, the gap in r²SCAN is typically 0 to 15% below the measured edge of absorption, by our tests."], "caution": "The crystal's structure or ground state is in some doubt; see the notes after the results.", "structure": {"cell": {"a": 5.192, "b": 7.406, "c": 8.219, "beta": 92.52}, "sites": [["Lu", "2e", 0.0325, 0.25, 0.4344], ["Ta", "2a", 0, 0, 0], ["Ta", "4f", 0.4715, 0.0079, 0.6968], ["O", "2e", 0.1049, 0.25, 0.9771], ["O", "2e", 0.3269, 0.25, 0.651], ["O", "2e", 0.4158, 0.25, 0.313], ["O", "4f", 0.1443, 0.5673, 0.7829], ["O", "4f", 0.2557, 0.5461, 0.4669], ["O", "4f", 0.3292, 0.5588, 0.1187]], "relaxed_in": "r²SCAN", "starting_structure": "a calculated one from the Materials Project", "slab": {"atoms": 78, "thickness_A": 24.6, "surface_cell": {"a": 5.19, "b": 7.41, "gamma": 90.0}}}, "values": {"surface_energy_J_per_m2": 1.72, "ionisation_energy_eV": 7.49, "electron_affinity_eV": 3.55, "ionisation_energy_hse06_eV": 8.23, "electron_affinity_hse06_eV": 3.25, "gap_at_face_eV": 3.43, "filled_surface_states_above_valence_top_eV": 0.51, "tensile_surface_stress_averaged_over_directions_N_per_m": -2.8, "outer_atoms_move_out_from_slab_middle_A": {"O": 0.01}}, "ground_state": {"method": "r²SCAN", "program": "dft", "energy_above_hull_meV_per_atom": 5, "magnetic_order": "none"}, "notes_on_the_results": {"notes": ["The remaining notes are on the crystal's structure and ground state.", "Learned potentials relaxed some other structures of this formula and put them higher, and DFT didn't calculate them, so one may still be lower."]}, "run_times": {"this_property": ["The learned potential PET-OMat, first guess at the structure, which DFT may not use (26 atoms): 13 s on 4 vCPUs (AMD EPYC).", "The learned potential PET-OMat, screening and relaxations of candidate slabs, 4 runs: from 1.9 min (at most 128 atoms, 1 face) to 16 min (at most 128 atoms, 13 faces) on 16 vCPUs, summing to 34 min.", "r²SCAN relaxation in a fixed cell, 8 runs (cell with vacuum): from 31 s (52 atoms, 12 k-points, 8 steps) to 1.7 min (156 atoms, 6 k-points, 7 steps) on 16 vCPUs (AMD EPYC), summing to 8.1 min.", "r²SCAN single point, 11 runs (cell with vacuum): from 18 s (104 atoms, 2 k-points) to 64 s (156 atoms, 6 k-points) on 16 vCPUs, summing to 5.8 min.", "r²SCAN single point, 4 runs: from 17 s (26 atoms, 36 k-points) to 37 s (52 atoms, 6 k-points, cell with vacuum) on 4 vCPUs (AMD EPYC), summing to 1.7 min.", "r²SCAN single point with band energies, 4 runs (cell with vacuum): from 50 s (78 atoms, 12 k-points, bands at 22 k-points) to 2.4 min (156 atoms, 6 k-points, bands at 14 k-points) on 16 vCPUs (AMD EPYC), summing to 6.5 min.", "r²SCAN single point with band energies, 2 runs (26 atoms, bands at 1 k-point): 18 s (16 k-points) and 19 s (24 k-points) on 4 vCPUs (AMD EPYC).", "HSE06 single point with band energies (26 atoms, 16 k-points, bands at 6 k-points): 38 s on 16 vCPUs (AMD EPYC).", "HSE06 single point, 4 runs (cell with vacuum): from 86 s (52 atoms, 6 k-points) to 2.7 min (78 atoms, 4 k-points) on 16 vCPUs (AMD EPYC), summing to 8.0 min.", "Together these used 17 vCPU-hours.", "These runs were for 4 cuts of its faces together."]}}